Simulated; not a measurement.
{"formula": "Ac3InGa5O14", "space_group": "P321", "property": "relaxed structure and formation energy", "method": {"name": "r²SCAN", "program": "dft", "known_error": "On oxides and halides in our tests, it missed measured formation enthalpies by 0.07 eV per atom and volumes by 1% on average."}, "notes": ["A learned potential took the relaxation's first steps, and DFT finished it. No distortion of lower symmetry was looked for, except any that an order of spins or orbitals brings, so the crystal may be unstable against one.", "The values with spin–orbit coupling rest on a further run, with no atom moved and the spins started along c. All the others leave it out.", "The hull is built from a list of measured and predicted phases of these elements, in the same method. Most of those were relaxed by a learned potential and then loosely by DFT, which in a few left the potential's cell as it was.", "The states at the Fermi level are averaged over about 0.1 eV.", "A label such as Ga1 counts that element's sites, in the structure's order.", "Our list of phases has no other structure of this formula, so none was compared.", "Actinium has no stable isotope, so this crystal is radioactive.", "Without a U, r²SCAN can turn an insulating oxide or halide with moments into a metal.", "r²SCAN can give a metal moments that are too large, or that the real one lacks, and can choose the wrong order."], "caution": "Some of these results are doubtful; see the notes after them.", "values": {"formation_energy_eV_per_atom": -2.544, "energy_above_hull_meV_per_atom": 44, "cohesive_energy_eV_per_atom": 5.45, "band_gap_eV": 0.0, "states_at_fermi_level_per_eV_per_atom": 0.45, "unenhanced_sommerfeld_coefficient_mJ_per_K2_per_mol_of_atoms": 1.07, "density_g_per_cm3": 7.01, "volume_Å3_per_atom": 14.08, "magnetic_order": "ferromagnetic", "kind_of_order_is_decided_in_this_method": true, "net_moment_μB_per_formula_unit": 1.0, "formation_energy_with_spin_orbit_eV_per_atom": -2.543, "band_gap_with_spin_orbit_eV": 0.0, "states_at_fermi_level_with_spin_orbit_per_eV_per_atom": 0.44, "dimensions_of_bonding": 3, "is_polar": false, "nearest_neighbours_Å": {"Ga–O": 1.81, "In–O": 2.15, "Ac–O": 2.5}, "neighbours": {"In": "6 O at 2.15 Å [InO₆ octahedron, angles 86 to 103°]", "Ga1 and Ga2": "4 O at 1.81 to 1.88 Å [GaO₄ tetrahedron, angles 101 to 133°]", "Ac": "8 O at 2.50 to 2.96 Å", "O1": "1 Ga at 1.81 Å and 3 Ac at 2.69 Å", "O2": "1 Ga at 1.83 Å, 1 In at 2.15 Å (Ga–O–In 114°) and 1 Ac at 2.50 Å", "O3": "2 Ga at 1.85 and 1.88 Å (121° apart) and 2 Ac at 2.56 and 2.96 Å"}, "shortest_distances_of_other_pairs_Å": {"Ga–Ga": 3.25, "In–Ga": 3.34, "Ga–Ac": 3.53, "In–Ac": 3.6}, "lowest_mixture_of_other_formulas": [{"formula": "AcGaO3", "space_group": "Pm-3m", "share_of_atoms": 0.652, "formation_energy_eV_per_atom": -2.963, "structure_is_from": "the Materials Project"}, {"formula": "InGaO3", "space_group": "P6_3/mmc", "share_of_atoms": 0.217, "formation_energy_eV_per_atom": -1.971, "structure_is_from": "the Materials Project"}, {"formula": "Ga2O3", "space_group": "C2/m", "share_of_atoms": 0.109, "formation_energy_eV_per_atom": -2.087, "structure_is_from": "the Materials Project"}, {"formula": "O2", "space_group": "C2/m", "share_of_atoms": 0.022, "formation_energy_eV_per_atom": -0.028, "structure_is_from": "the Materials Project"}], "energy_above_that_mixture_meV_per_atom": 44}, "structure": {"cell": {"a": 8.434, "c": 5.259}, "sites": [["In", "1a", 0, 0, 0], ["Ga", "2d", "1/3", "2/3", 0.4727], ["Ga", "3f", 0.755, 0, 0.5], ["Ac", "3e", 0.4274, 0, 0], ["O", "2d", "1/3", "2/3", 0.8168], ["O", "6g", 0.0863, 0.2297, 0.7499], ["O", "6g", 0.1522, 0.694, 0.3137]], "relaxed_in": "r²SCAN", "before_relaxation": {"source": "a guess, made by putting other elements into another crystal's structure, and relaxing or resizing it with learned potentials", "space_group": "P321", "cell": {"a": 8.379, "c": 5.25}, "sites": [["In", "1a", 0, 0, 0], ["Ga", "2d", "1/3", "2/3", 0.4764], ["Ga", "3f", 0.756, 0, 0.5], ["Ac", "3e", 0.4259, 0, 0], ["O", "2d", "1/3", "2/3", 0.8213], ["O", "6g", 0.0916, 0.2367, 0.7543], ["O", "6g", 0.1502, 0.6901, 0.3126]]}}, "notes_on_the_results": {"notes": ["Through its 6 O, In shares edges with 3 Ac, and corners with 6 Ga. Through its 4 O, Ga1 shares edges with 3 Ac, and corners with 3 Ga (Ga–O–Ga 121°) and 3 Ac. Through its 4 O, Ga2 shares corners with 2 In, 2 Ga (Ga–O–Ga 121°) and 6 Ac. Through its 8 O, Ac shares edges with 1 In, 2 Ga and 4 Ac, and corners with 8 Ga.", "The formation energy is relative to tetragonal In, α-Ga, fcc Ac and O₂ molecules.", "The relaxed crystal is itself among the listed phases, one built by analogy with a form of La₃Ga₅SnO₁₄.", "Its Fermi level lies less than 0.1 eV below a gap of about 3.7 eV, with 1 hole between them for every 23 atoms. A functional without exact exchange, or a high symmetry, can spread out a carrier that the real crystal traps."]}, "run_times": {"relaxation_and_ground_state": ["The learned potential PET-MAD, first guess at the structure, which DFT may not use (23 atoms): 11 s on 4 vCPUs (AMD EPYC).", "r²SCAN single point, 4 runs (23 atoms): from 47 s (72 k-points, light settings) to 2.7 min (72 k-points, spin-polarised, light settings) on 4 vCPUs (Intel Xeon), summing to 5.8 min.", "r²SCAN single point, 7 runs: from 38 s (46 atoms, 36 k-points, spin-polarised, light settings) to 2.5 min (23 atoms, 288 k-points, spin-polarised) on 16 vCPUs, summing to 9.8 min.", "r²SCAN relaxation, 2 runs (23 atoms): 89 s (144 k-points, 7 steps) and 12 min (175 k-points, spin-polarised, 9 steps) on 16 vCPUs.", "r²SCAN single point with band energies, 3 runs (23 atoms, 288 k-points, spin-polarised): from 2.9 min (bands at 9 k-points) to 5.3 min (bands at 123 k-points) on 16 vCPUs (Intel Xeon), summing to 11 min.", "r²SCAN single point with density of states (23 atoms, 72 k-points, 576-point k-mesh for the density of states, spin-polarised): 2.5 min on 16 vCPUs (Intel Xeon).", "r²SCAN+SOC single point with density of states (23 atoms, 72 k-points, 576-point k-mesh for the density of states): 18 min on 16 vCPUs (Intel Xeon).", "Together these used 15 vCPU-hours."]}}